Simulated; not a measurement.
{"material": "amorphous Si₀.₆Mg₀.₄O₀.₉₇N₀.₄₂ on GaN", "family": "amorphous insulators on GaN and silicon carbide", "design": {"channel": "GaN", "host": "Si", "guest": "Mg", "share": 0.4, "nitrogen": 0.3}, "what": "one periodic stack of amorphous Si₀.₆Mg₀.₄O₀.₉₇N₀.₄₂ and GaN(0001), with two interfaces", "formula": "Ga120Mg23H18N146O61Si34", "method": "Quenched from the melt with the learned potential PET-MAD, and partly relaxed in r²SCAN with the channel's inner planes held. The barriers use this stack's line-up, HSE06 edges for the channel, and dielectric-dependent PBE0 edges for the vibrating glass. The channel is two mirrored halves, whose backs are capped with hydrogen and face each other across a gap.", "check_against_measurements": {"summary": "Barriers for holes were compared with 18 photoemission values from three groups, mostly of simple oxides on GaN. A change of insulator within one group's values was 0.63 eV off, against 1.03 eV for predicting no change, but among the metal oxides alone it was hardly better than predicting no change. Barriers for electrons failed the same check (1.6 eV off, no better than no change), and oxynitrides, the interface's own dipole and the other properties are unchecked.", "properties": {"barrier for holes": {"bar": "missed, with an error in a change of 0.63 eV, where 0.5 was allowed and predicting no change gives 1.03", "least_change_taken_as_resolved": "0.65 eV"}}, "failed": {"barrier for electrons": "an error in a change of 1.63 eV, against a bar of 0.50 and 1.60 for predicting no change"}}, "known_limit": "Against 12 measured cases on GaN and SiC, ten of this method's conduction edges were within about 0.8 eV, as often high as low. MgO's was about 3 eV too low, and that of an oxide of Al and Ti 1.5 eV too high. So a change in the barrier for electrons between insulators was no better than predicting none.", "caveats": ["By our own rule, a cell is partly crystallised if its cations' strongest Bragg peak is over half a perfect crystal's. Glassy ones have 0.15 to 0.4 of it, and some lie between.", "The hybrid's gaps of these glasses can miss those of real films by about 2 eV either way. Silica's is 9.9 eV against a measured 8.9 (Afanas'ev and Stesmans, 2000), and MgO's barriers on GaN are 2.3 eV for holes and 0.1 for electrons, against a measured 1.2 and 2.8 (Supardan and colleagues, 2019)."], "against_photoemission": "This very pair wasn't compared. In the check's SiO₂ on GaN, the barrier for holes is within 0.1 eV of the median of 2 series of measurements (whose values span 1.2 eV). Nitrogen moves the valence edge, and this design may miss by another amount.", "quench_ps": 13.8, "partly_crystallised": false, "strongest_bragg_peak_of_the_cations": 0.19, "barriers_ev": {"electrons": 2.841, "holes": 0.204}, "r2scan_gap_at_one_k_point_ev": 0.405, "largest_force_left_ev_angstrom": 0.032, "structure_from_learned_potential": {"lattice_angstrom": [[9.567, 5.524, 0.0], [-9.567, 5.524, 0.0], [0.0, 0.0, 47.163]], "sites_fractional": [["Ga", 0.0016, 0.4969, 0.5983], ["Ga", 0.1674, 0.8314, 0.5987], ["Ga", 0.0027, 0.9989, 0.5933], ["Ga", 0.1719, 0.3364, 0.5918], ["Ga", 0.3344, 0.6671, 0.5921], ["Ga", 0.3336, 0.1672, 0.5873], ["Ga", 0.5004, 0.5054, 0.5952], ["Ga", 0.6636, 0.8307, 0.595], ["Ga", 0.5046, 0.0007, 0.5947], ["Ga", 0.6665, 0.3352, 0.5948], ["Ga", 0.8397, 0.6713, 0.5992], ["Ga", 0.8368, 0.1674, 0.5929], ["N", 0.1645, 0.6669, 0.5827], ["N", 0.3331, 0.998, 0.5832], ["N", 0.1674, 0.1666, 0.5795], ["N", 0.3373, 0.5034, 0.5795], ["N", 0.5017, 0.8347, 0.5797], ["N", 0.4998, 0.3359, 0.5807], ["N", 0.6709, 0.6676, 0.5823], ["N", 0.8323, 0.9967, 0.5815], ["N", 0.6685, 0.1691, 0.5817], ["N", 0.8363, 0.5019, 0.5835], ["N", 0.006, 0.8319, 0.5817], ["N", 0.0025, 0.3352, 0.5801], ["Ga", 0.165, 0.6663, 0.5406], ["Ga", 0.3325, 0.9967, 0.5396], ["Ga", 0.1651, 0.1664, 0.5382], ["Ga", 0.3346, 0.5008, 0.5388], ["Ga", 0.5009, 0.8333, 0.5391], ["Ga", 0.5019, 0.3358, 0.5389], ["Ga", 0.6684, 0.6671, 0.5406], ["Ga", 0.8325, 0.9989, 0.5397], ["Ga", 0.667, 0.1673, 0.5398], ["Ga", 0.835, 0.5016, 0.5413], ["Ga", 0.0006, 0.8316, 0.5405], ["Ga", 0.0001, 0.3348, 0.5394], ["N", 0.0, 0.5, 0.5263], ["N", 0.1667, 0.8333, 0.5263], ["N", 0.0, 0.0, 0.5263], ["N", 0.1667, 0.3333, 0.5263], ["N", 0.3333, 0.6667, 0.5263], ["N", 0.3333, 0.1667, 0.5263], ["N", 0.5, 0.5, 0.5263], ["N", 0.6667, 0.8333, 0.5263], ["N", 0.5, 0.0, 0.5263], ["N", 0.6667, 0.3333, 0.5263], ["N", 0.8333, 0.6667, 0.5263], ["N", 0.8333, 0.1667, 0.5263], ["Ga", 0.0, 0.5, 0.4848], ["Ga", 0.1667, 0.8333, 0.4848], ["Ga", 0.0, 0.0, 0.4848], ["Ga", 0.1667, 0.3333, 0.4848], ["Ga", 0.3333, 0.6667, 0.4848], ["Ga", 0.3333, 0.1667, 0.4848], ["Ga", 0.5, 0.5, 0.4848], ["Ga", 0.6667, 0.8333, 0.4848], ["Ga", 0.5, 0.0, 0.4848], ["Ga", 0.6667, 0.3333, 0.4848], ["Ga", 0.8333, 0.6667, 0.4848], ["Ga", 0.8333, 0.1667, 0.4848], ["N", 0.1667, 0.6667, 0.4712], ["N", 0.3333, 1.0, 0.4712], ["N", 0.1667, 0.1667, 0.4712], ["N", 0.3333, 0.5, 0.4712], ["N", 0.5, 0.8333, 0.4712], ["N", 0.5, 0.3333, 0.4712], ["N", 0.6667, 0.6667, 0.4712], ["N", 0.8333, 1.0, 0.4712], ["N", 0.6667, 0.1667, 0.4712], ["N", 0.8333, 0.5, 0.4712], ["N", 0.0, 0.8333, 0.4712], ["N", 1.0, 0.3333, 0.4712], ["Ga", 0.1667, 0.6667, 0.4297], ["Ga", 0.3333, 1.0, 0.4297], ["Ga", 0.1667, 0.1667, 0.4297], ["Ga", 0.3333, 0.5, 0.4297], ["Ga", 0.5, 0.8333, 0.4297], ["Ga", 0.5, 0.3333, 0.4297], ["Ga", 0.6667, 0.6667, 0.4297], ["Ga", 0.8333, 1.0, 0.4297], ["Ga", 0.6667, 0.1667, 0.4297], ["Ga", 0.8333, 0.5, 0.4297], ["Ga", 0.0, 0.8333, 0.4297], ["Ga", 1.0, 0.3333, 0.4297], ["N", 0.0, 0.5, 0.4161], ["N", 0.1667, 0.8333, 0.4161], ["N", 0.0, 0.0, 0.4161], ["N", 0.1667, 0.3333, 0.4161], ["N", 0.3333, 0.6667, 0.4161], ["N", 0.3333, 0.1667, 0.4161], ["N", 0.5, 0.5, 0.4161], ["N", 0.6667, 0.8333, 0.4161], ["N", 0.5, 0.0, 0.4161], ["N", 0.6667, 0.3333, 0.4161], ["N", 0.8333, 0.6667, 0.4161], ["N", 0.8333, 0.1667, 0.4161], ["Ga", 0.0, 0.5, 0.3746], ["Ga", 0.1667, 0.8333, 0.3746], ["Ga", 0.0, 0.0, 0.3746], ["Ga", 0.1667, 0.3333, 0.3746], ["Ga", 0.3333, 0.6667, 0.3746], ["Ga", 0.3333, 0.1667, 0.3746], ["Ga", 0.5, 0.5, 0.3746], ["Ga", 0.6667, 0.8333, 0.3746], ["Ga", 0.5, 0.0, 0.3746], ["Ga", 0.6667, 0.3333, 0.3746], ["Ga", 0.8333, 0.6667, 0.3746], ["Ga", 0.8333, 0.1667, 0.3746], ["N", 0.1667, 0.6667, 0.3611], ["N", 0.3333, 1.0, 0.3611], ["N", 0.1667, 0.1667, 0.3611], ["N", 0.3333, 0.5, 0.3611], ["N", 0.5, 0.8333, 0.3611], ["N", 0.5, 0.3333, 0.3611], ["N", 0.6667, 0.6667, 0.3611], ["N", 0.8333, 1.0, 0.3611], ["N", 0.6667, 0.1667, 0.3611], ["N", 0.8333, 0.5, 0.3611], ["N", 0.0, 0.8333, 0.3611], ["N", 1.0, 0.3333, 0.3611], ["H", 0.3333, 1.0, 0.3394], ["H", 0.1667, 0.1667, 0.3394], ["H", 0.3333, 0.5, 0.3394], ["H", 0.5, 0.8333, 0.3394], ["H", 0.6667, 0.6667, 0.3394], ["H", 0.6667, 0.1667, 0.3394], ["H", 0.8333, 0.5, 0.3394], ["H", 0.0, 0.8333, 0.3394], ["H", 1.0, 0.3333, 0.3394], ["Ga", 0.9945, 0.5027, 0.0008], ["Ga", 0.161, 0.8371, 0.9991], ["Ga", 0.9927, 0.9968, 0.0001], ["Ga", 0.1639, 0.3404, 0.0008], ["Ga", 0.3329, 0.6769, 0.9987], ["Ga", 0.3314, 0.1689, 0.0065], ["Ga", 0.4998, 0.503, 0.0008], ["Ga", 0.6638, 0.8349, 0.0014], ["Ga", 0.5057, 0.0061, 0.0008], ["Ga", 0.6623, 0.3342, 0.9996], ["Ga", 0.8307, 0.667, 0.0014], ["Ga", 0.8342, 0.1749, 0.9995], ["N", 0.1647, 0.6719, 0.0122], ["N", 0.3328, 0.0013, 0.0127], ["N", 0.1627, 0.1689, 0.0125], ["N", 0.3335, 0.5081, 0.0121], ["N", 0.4978, 0.836, 0.0146], ["N", 0.4967, 0.3354, 0.0147], ["N", 0.664, 0.6693, 0.0145], ["N", 0.8307, 0.0046, 0.0129], ["N", 0.6671, 0.1721, 0.0148], ["N", 0.8278, 0.4982, 0.0144], ["N", 0.9986, 0.8351, 0.0147], ["N", 0.9997, 0.3386, 0.0149], ["Ga", 0.1666, 0.6671, 0.0545], ["Ga", 0.3336, 0.9984, 0.0555], ["Ga", 0.1645, 0.1669, 0.0556], ["Ga", 0.3337, 0.5018, 0.0546], ["Ga", 0.4997, 0.8332, 0.0555], ["Ga", 0.5019, 0.335, 0.0562], ["Ga", 0.6668, 0.6673, 0.0555], ["Ga", 0.8327, 0.001, 0.0548], ["Ga", 0.6675, 0.1677, 0.0553], ["Ga", 0.8327, 0.4993, 0.0553], ["Ga", 0.9999, 0.8332, 0.0554], ["Ga", 0.9991, 0.3338, 0.0555], ["N", 0.0, 0.5, 0.0686], ["N", 0.1667, 0.8333, 0.0686], ["N", 0.0, 0.0, 0.0686], ["N", 0.1667, 0.3333, 0.0686], ["N", 0.3333, 0.6667, 0.0686], ["N", 0.3333, 0.1667, 0.0686], ["N", 0.5, 0.5, 0.0686], ["N", 0.6667, 0.8333, 0.0686], ["N", 0.5, 0.0, 0.0686], ["N", 0.6667, 0.3333, 0.0686], ["N", 0.8333, 0.6667, 0.0686], ["N", 0.8333, 0.1667, 0.0686], ["Ga", 0.0, 0.5, 0.1101], ["Ga", 0.1667, 0.8333, 0.1101], ["Ga", 0.0, 0.0, 0.1101], ["Ga", 0.1667, 0.3333, 0.1101], ["Ga", 0.3333, 0.6667, 0.1101], ["Ga", 0.3333, 0.1667, 0.1101], ["Ga", 0.5, 0.5, 0.1101], ["Ga", 0.6667, 0.8333, 0.1101], ["Ga", 0.5, 0.0, 0.1101], ["Ga", 0.6667, 0.3333, 0.1101], ["Ga", 0.8333, 0.6667, 0.1101], ["Ga", 0.8333, 0.1667, 0.1101], ["N", 0.1667, 0.6667, 0.1237], ["N", 0.3333, 1.0, 0.1237], ["N", 0.1667, 0.1667, 0.1237], ["N", 0.3333, 0.5, 0.1237], ["N", 0.5, 0.8333, 0.1237], ["N", 0.5, 0.3333, 0.1237], ["N", 0.6667, 0.6667, 0.1237], ["N", 0.8333, 1.0, 0.1237], ["N", 0.6667, 0.1667, 0.1237], ["N", 0.8333, 0.5, 0.1237], ["N", 0.0, 0.8333, 0.1237], ["N", 1.0, 0.3333, 0.1237], ["Ga", 0.1667, 0.6667, 0.1652], ["Ga", 0.3333, 1.0, 0.1652], ["Ga", 0.1667, 0.1667, 0.1652], ["Ga", 0.3333, 0.5, 0.1652], ["Ga", 0.5, 0.8333, 0.1652], ["Ga", 0.5, 0.3333, 0.1652], ["Ga", 0.6667, 0.6667, 0.1652], ["Ga", 0.8333, 1.0, 0.1652], ["Ga", 0.6667, 0.1667, 0.1652], ["Ga", 0.8333, 0.5, 0.1652], ["Ga", 0.0, 0.8333, 0.1652], ["Ga", 1.0, 0.3333, 0.1652], ["N", 0.0, 0.5, 0.1788], ["N", 0.1667, 0.8333, 0.1788], ["N", 0.0, 0.0, 0.1788], ["N", 0.1667, 0.3333, 0.1788], ["N", 0.3333, 0.6667, 0.1788], ["N", 0.3333, 0.1667, 0.1788], ["N", 0.5, 0.5, 0.1788], ["N", 0.6667, 0.8333, 0.1788], ["N", 0.5, 0.0, 0.1788], ["N", 0.6667, 0.3333, 0.1788], ["N", 0.8333, 0.6667, 0.1788], ["N", 0.8333, 0.1667, 0.1788], ["Ga", 0.0, 0.5, 0.2203], ["Ga", 0.1667, 0.8333, 0.2203], ["Ga", 0.0, 0.0, 0.2203], ["Ga", 0.1667, 0.3333, 0.2203], ["Ga", 0.3333, 0.6667, 0.2203], ["Ga", 0.3333, 0.1667, 0.2203], ["Ga", 0.5, 0.5, 0.2203], ["Ga", 0.6667, 0.8333, 0.2203], ["Ga", 0.5, 0.0, 0.2203], ["Ga", 0.6667, 0.3333, 0.2203], ["Ga", 0.8333, 0.6667, 0.2203], ["Ga", 0.8333, 0.1667, 0.2203], ["N", 0.1667, 0.6667, 0.2338], ["N", 0.3333, 1.0, 0.2338], ["N", 0.1667, 0.1667, 0.2338], ["N", 0.3333, 0.5, 0.2338], ["N", 0.5, 0.8333, 0.2338], ["N", 0.5, 0.3333, 0.2338], ["N", 0.6667, 0.6667, 0.2338], ["N", 0.8333, 1.0, 0.2338], ["N", 0.6667, 0.1667, 0.2338], ["N", 0.8333, 0.5, 0.2338], ["N", 0.0, 0.8333, 0.2338], ["N", 1.0, 0.3333, 0.2338], ["H", 0.3333, 1.0, 0.2555], ["H", 0.1667, 0.1667, 0.2555], ["H", 0.3333, 0.5, 0.2555], ["H", 0.5, 0.8333, 0.2555], ["H", 0.6667, 0.6667, 0.2555], ["H", 0.6667, 0.1667, 0.2555], ["H", 0.8333, 0.5, 0.2555], ["H", 0.0, 0.8333, 0.2555], ["H", 1.0, 0.3333, 0.2555], ["O", 0.6559, 0.4815, 0.9209], ["O", 0.2573, 0.2355, 0.7975], ["Si", 0.7249, 0.7864, 0.7371], ["O", 0.8321, 0.8899, 0.6696], ["O", 0.1832, 0.7368, 0.7863], ["O", 0.6227, 0.8153, 0.6349], ["Mg", 0.4977, 0.9911, 0.697], ["Mg", 0.9639, 0.865, 0.7686], ["Si", 0.8042, 0.113, 0.8107], ["O", 0.3586, 0.7426, 0.9597], ["N", 0.5122, 0.2293, 0.8371], ["O", 0.6737, 0.684, 0.7093], ["N", 0.37, 0.2212, 0.7438], ["Si", 0.6452, 0.7971, 0.8323], ["Si", 0.3906, 0.5221, 0.8618], ["O", 0.9728, 0.9606, 0.9623], ["Si", 0.5507, 0.3919, 0.6519], ["Mg", 0.8426, 0.5283, 0.9381], ["O", 0.8837, 0.5572, 0.8937], ["Mg", 0.2176, 0.2028, 0.8389], ["N", 0.5558, 0.772, 0.8027], ["N", 0.5116, 0.8604, 0.912], ["Mg", 0.3603, 0.0351, 0.8579], ["O", 0.7057, 0.0861, 0.6915], ["N", 0.3755, 0.2765, 0.9259], ["Si", 0.143, 0.2992, 0.6971], ["N", 0.1508, 0.4835, 0.7948], ["O", 0.0005, 0.7854, 0.8636], ["Si", 0.4842, 0.8262, 0.6449], ["O", 0.7559, 0.9836, 0.8379], ["Si", 0.0292, 0.6815, 0.7218], ["O", 0.6813, 0.1508, 0.8166], ["N", 0.4849, 0.4914, 0.6354], ["Si", 0.3218, 0.385, 0.6506], ["Si", 0.953, 0.85, 0.8376], ["O", 0.8482, 0.2413, 0.7387], ["Mg", 0.8493, 0.4997, 0.6635], ["O", 0.1014, 0.3626, 0.7241], ["Mg", 0.8193, 0.0548, 0.6656], ["N", 0.5539, 0.0129, 0.9618], ["Si", 0.532, 0.3705, 0.9414], ["N", 0.5729, 0.1875, 0.718], ["Si", 0.3048, 0.1282, 0.9065], ["N", 0.0111, 0.4707, 0.639], ["Mg", 0.2758, 0.835, 0.9306], ["N", 0.5148, 0.7094, 0.8572], ["Si", 0.7059, 0.5498, 0.7097], ["N", 0.176, 0.3379, 0.6314], ["N", 0.9623, 0.2219, 0.828], ["Si", 0.0078, 0.7164, 0.8935], ["Mg", 0.0465, 0.9732, 0.7153], ["O", 0.2816, 0.0207, 0.784], ["O", 0.3016, 0.8958, 0.8276], ["N", 0.0455, 0.3809, 0.9143], ["O", 0.0318, 0.997, 0.6309], ["O", 0.3223, 0.9925, 0.687], ["Si", 0.5216, 0.8552, 0.9492], ["N", 0.3525, 0.5584, 0.8955], ["Si", 0.5483, 0.2848, 0.7441], ["Mg", 0.6911, 0.5606, 0.8832], ["Mg", 0.888, 0.4882, 0.8414], ["O", 0.1371, 0.7157, 0.6923], ["Mg", 0.8671, 0.2603, 0.8938], ["O", 0.671, 0.1564, 0.9145], ["O", 0.7228, 0.5028, 0.8445], ["O", 0.1496, 0.0363, 0.9205], ["Mg", 0.3696, 0.7766, 0.8048], ["O", 0.0089, 0.2496, 0.6754], ["Si", 0.9415, 0.8643, 0.6515], ["Si", 0.6397, 0.1965, 0.8468], ["Si", 0.0626, 0.5643, 0.7812], ["O", 0.5126, 0.4838, 0.9623], ["Mg", 0.1514, 0.5452, 0.8892], ["Mg", 0.4978, 0.1071, 0.7932], ["Si", 0.2515, 0.1457, 0.7693], ["O", 0.1887, 0.8131, 0.6404], ["O", 0.9189, 0.5252, 0.7981], ["N", 0.38, 0.0219, 0.9061], ["Mg", 0.9242, 0.1124, 0.7503], ["O", 0.5338, 0.4662, 0.8062], ["O", 0.8965, 0.1092, 0.8853], ["Si", 0.5287, 0.021, 0.9002], ["O", 0.558, 0.0463, 0.8657], ["Mg", 0.6748, 0.6644, 0.9431], ["Si", 0.6115, 0.8948, 0.7761], ["Si", 0.0024, 0.3618, 0.9481], ["Si", 0.019, 0.3204, 0.6436], ["O", 0.9644, 0.7834, 0.92], ["Mg", 0.19, 0.6346, 0.656], ["O", 0.4904, 0.9376, 0.7781], ["N", 0.6443, 0.4582, 0.7383], ["O", 0.7813, 0.3019, 0.8621], ["O", 0.8654, 0.9341, 0.7298], ["Si", 0.056, 0.9126, 0.9419], ["N", 0.6268, 0.3003, 0.9594], ["Si", 0.19, 0.8747, 0.8023], ["N", 0.8417, 0.2222, 0.9602], ["O", 0.1608, 0.167, 0.7021], ["O", 0.1402, 0.3571, 0.9626], ["N", 0.8569, 0.6979, 0.6387], ["Si", 0.1886, 0.8647, 0.673], ["O", 0.7813, 0.774, 0.837], ["O", 0.3826, 0.273, 0.6614], ["Mg", 0.7043, 0.511, 0.7788], ["O", 0.3497, 0.6835, 0.6312], ["O", 0.6056, 0.282, 0.7758], ["Si", 0.5619, 0.4041, 0.835], ["N", 0.2567, 0.4122, 0.8402], ["O", 0.6363, 0.3356, 0.6333], ["O", 0.6251, 0.8017, 0.9617], ["N", 0.0317, 0.5539, 0.7437], ["O", 0.0685, 0.8261, 0.7374], ["O", 0.4907, 0.4485, 0.8625], ["O", 0.0595, 0.8938, 0.6772], ["O", 0.0116, 0.0183, 0.8463], ["O", 0.1588, 0.8668, 0.9596], ["Si", 0.1055, 0.4073, 0.8276], ["O", 0.602, 0.8209, 0.7453], ["Si", 0.5132, 0.7189, 0.894], ["Mg", 0.3441, 0.4406, 0.7974], ["O", 0.4471, 0.8133, 0.6778], ["O", 0.7696, 0.7211, 0.7635], ["Si", 0.9153, 0.0886, 0.8537], ["O", 0.8764, 0.1808, 0.6314], ["N", 0.8688, 0.3835, 0.6969], ["O", 0.6461, 0.7064, 0.9044], ["O", 0.8185, 0.6511, 0.9639], ["O", 0.5069, 0.9737, 0.6327], ["O", 0.065, 0.4927, 0.8507], ["Mg", 0.2465, 0.38, 0.9238], ["Mg", 0.672, 0.6882, 0.6612], ["N", 0.0309, 0.8493, 0.8079], ["N", 0.7815, 0.0276, 0.7811], ["N", 0.6561, 0.4857, 0.6773], ["O", 0.2812, 0.4275, 0.6814], ["Mg", 0.3541, 0.1769, 0.701], ["O", 0.2732, 0.1399, 0.8728], ["O", 0.9913, 0.4994, 0.9609], ["Si", 0.6753, 0.1775, 0.9498], ["Si", 0.9688, 0.3972, 0.7252], ["Si", 0.7374, 0.2258, 0.7094], ["O", 0.1546, 0.7222, 0.8996], ["O", 0.0878, 0.0701, 0.7584], ["O", 0.8808, 0.6324, 0.7059]]}, "structure_after_r2scan": {"lattice_angstrom": [[9.567, 5.524, 0.0], [-9.567, 5.524, 0.0], [0.0, 0.0, 47.163]], "sites_fractional": [["Ga", 0.0012, 0.4952, 0.5988], ["Ga", 0.1658, 0.8296, 0.5993], ["Ga", 0.0041, 0.9973, 0.5935], ["Ga", 0.1713, 0.3348, 0.5923], ["Ga", 0.3328, 0.6651, 0.592], ["Ga", 0.3332, 0.1656, 0.5882], ["Ga", 0.4985, 0.5023, 0.5952], ["Ga", 0.6619, 0.8273, 0.5954], ["Ga", 0.5041, 0.9983, 0.595], ["Ga", 0.6646, 0.3324, 0.5948], ["Ga", 0.8395, 0.6702, 0.5988], ["Ga", 0.8364, 0.1652, 0.5935], ["N", 0.1634, 0.6656, 0.5826], ["N", 0.333, 0.9964, 0.5833], ["N", 0.1675, 0.1657, 0.5795], ["N", 0.336, 0.5015, 0.5794], ["N", 0.5011, 0.8326, 0.5797], ["N", 0.499, 0.3341, 0.5803], ["N", 0.6693, 0.6649, 0.5822], ["N", 0.8323, 0.9943, 0.582], ["N", 0.6684, 0.1668, 0.5818], ["N", 0.8352, 0.4993, 0.5835], ["N", 0.0058, 0.8304, 0.5812], ["N", 0.0017, 0.3331, 0.5804], ["Ga", 0.1646, 0.6662, 0.5409], ["Ga", 0.3323, 0.9966, 0.5401], ["Ga", 0.1654, 0.1665, 0.5385], ["Ga", 0.3344, 0.5006, 0.539], ["Ga", 0.5008, 0.8331, 0.5393], ["Ga", 0.5015, 0.3354, 0.539], ["Ga", 0.668, 0.6668, 0.5408], ["Ga", 0.8325, 0.9985, 0.5402], ["Ga", 0.667, 0.167, 0.5402], ["Ga", 0.8349, 0.5013, 0.5415], ["Ga", 0.0007, 0.8314, 0.5405], ["Ga", 0.0001, 0.3346, 0.5398], ["N", 0.0, 0.5, 0.5263], ["N", 0.1667, 0.8333, 0.5263], ["N", 0.0, 0.0, 0.5263], ["N", 0.1667, 0.3333, 0.5263], ["N", 0.3333, 0.6667, 0.5263], ["N", 0.3333, 0.1667, 0.5263], ["N", 0.5, 0.5, 0.5263], ["N", 0.6667, 0.8333, 0.5263], ["N", 0.5, 0.0, 0.5263], ["N", 0.6667, 0.3333, 0.5263], ["N", 0.8333, 0.6667, 0.5263], ["N", 0.8333, 0.1667, 0.5263], ["Ga", 0.0, 0.5, 0.4848], ["Ga", 0.1667, 0.8333, 0.4848], ["Ga", 0.0, 0.0, 0.4848], ["Ga", 0.1667, 0.3333, 0.4848], ["Ga", 0.3333, 0.6667, 0.4848], ["Ga", 0.3333, 0.1667, 0.4848], ["Ga", 0.5, 0.5, 0.4848], ["Ga", 0.6667, 0.8333, 0.4848], ["Ga", 0.5, 0.0, 0.4848], ["Ga", 0.6667, 0.3333, 0.4848], ["Ga", 0.8333, 0.6667, 0.4848], ["Ga", 0.8333, 0.1667, 0.4848], ["N", 0.1667, 0.6667, 0.4712], ["N", 0.3333, 1.0, 0.4712], ["N", 0.1667, 0.1667, 0.4712], ["N", 0.3333, 0.5, 0.4712], ["N", 0.5, 0.8333, 0.4712], ["N", 0.5, 0.3333, 0.4712], ["N", 0.6667, 0.6667, 0.4712], ["N", 0.8333, 1.0, 0.4712], ["N", 0.6667, 0.1667, 0.4712], ["N", 0.8333, 0.5, 0.4712], ["N", 0.0, 0.8333, 0.4712], ["N", 1.0, 0.3333, 0.4712], ["Ga", 0.1667, 0.6667, 0.4297], ["Ga", 0.3333, 1.0, 0.4297], ["Ga", 0.1667, 0.1667, 0.4297], ["Ga", 0.3333, 0.5, 0.4297], ["Ga", 0.5, 0.8333, 0.4297], ["Ga", 0.5, 0.3333, 0.4297], ["Ga", 0.6667, 0.6667, 0.4297], ["Ga", 0.8333, 1.0, 0.4297], ["Ga", 0.6667, 0.1667, 0.4297], ["Ga", 0.8333, 0.5, 0.4297], ["Ga", 0.0, 0.8333, 0.4297], ["Ga", 1.0, 0.3333, 0.4297], ["N", 0.0, 0.5, 0.4161], ["N", 0.1667, 0.8333, 0.4161], ["N", 0.0, 0.0, 0.4161], ["N", 0.1667, 0.3333, 0.4161], ["N", 0.3333, 0.6667, 0.4161], ["N", 0.3333, 0.1667, 0.4161], ["N", 0.5, 0.5, 0.4161], ["N", 0.6667, 0.8333, 0.4161], ["N", 0.5, 0.0, 0.4161], ["N", 0.6667, 0.3333, 0.4161], ["N", 0.8333, 0.6667, 0.4161], ["N", 0.8333, 0.1667, 0.4161], ["Ga", 0.0, 0.5, 0.3746], ["Ga", 0.1667, 0.8333, 0.3746], ["Ga", 0.0, 0.0, 0.3746], ["Ga", 0.1667, 0.3333, 0.3746], ["Ga", 0.3333, 0.6667, 0.3746], ["Ga", 0.3333, 0.1667, 0.3746], ["Ga", 0.5, 0.5, 0.3746], ["Ga", 0.6667, 0.8333, 0.3746], ["Ga", 0.5, 0.0, 0.3746], ["Ga", 0.6667, 0.3333, 0.3746], ["Ga", 0.8333, 0.6667, 0.3746], ["Ga", 0.8333, 0.1667, 0.3746], ["N", 0.1667, 0.6667, 0.3611], ["N", 0.3333, 1.0, 0.3611], ["N", 0.1667, 0.1667, 0.3611], ["N", 0.3333, 0.5, 0.3611], ["N", 0.5, 0.8333, 0.3611], ["N", 0.5, 0.3333, 0.3611], ["N", 0.6667, 0.6667, 0.3611], ["N", 0.8333, 1.0, 0.3611], ["N", 0.6667, 0.1667, 0.3611], ["N", 0.8333, 0.5, 0.3611], ["N", 0.0, 0.8333, 0.3611], ["N", 1.0, 0.3333, 0.3611], ["H", 0.3333, 1.0, 0.3394], ["H", 0.1667, 0.1667, 0.3394], ["H", 0.3333, 0.5, 0.3394], ["H", 0.5, 0.8333, 0.3394], ["H", 0.6667, 0.6667, 0.3394], ["H", 0.6667, 0.1667, 0.3394], ["H", 0.8333, 0.5, 0.3394], ["H", 0.0, 0.8333, 0.3394], ["H", 1.0, 0.3333, 0.3394], ["Ga", 0.9954, 0.5011, 0.0002], ["Ga", 0.162, 0.8355, 0.999], ["Ga", 0.9933, 0.9945, 0.9996], ["Ga", 0.1647, 0.3387, 0.0002], ["Ga", 0.334, 0.6753, 0.9983], ["Ga", 0.3334, 0.1681, 0.0051], ["Ga", 0.5011, 0.5012, 0.0003], ["Ga", 0.6643, 0.8325, 0.001], ["Ga", 0.5072, 0.0037, 0.0004], ["Ga", 0.6628, 0.3315, 0.9991], ["Ga", 0.8317, 0.6648, 0.001], ["Ga", 0.8352, 0.174, 0.9992], ["N", 0.1657, 0.6703, 0.0122], ["N", 0.3342, 0.0003, 0.0125], ["N", 0.1639, 0.1672, 0.0122], ["N", 0.3346, 0.5063, 0.012], ["N", 0.4988, 0.834, 0.0146], ["N", 0.4981, 0.3342, 0.0146], ["N", 0.6651, 0.6677, 0.0144], ["N", 0.8314, 0.0028, 0.0126], ["N", 0.6679, 0.1701, 0.0148], ["N", 0.8288, 0.4961, 0.0142], ["N", 0.9994, 0.8333, 0.0146], ["N", 0.001, 0.3376, 0.0147], ["Ga", 0.1666, 0.6669, 0.0543], ["Ga", 0.3337, 0.9986, 0.0551], ["Ga", 0.1648, 0.1667, 0.0551], ["Ga", 0.3339, 0.5018, 0.0542], ["Ga", 0.4998, 0.8331, 0.0553], ["Ga", 0.5017, 0.3347, 0.0558], ["Ga", 0.6669, 0.6671, 0.0552], ["Ga", 0.8326, 0.0008, 0.0545], ["Ga", 0.6675, 0.1676, 0.0551], ["Ga", 0.8327, 0.499, 0.055], ["Ga", 0.9998, 0.8329, 0.0552], ["Ga", 0.9992, 0.3337, 0.0552], ["N", 0.0, 0.5, 0.0686], ["N", 0.1667, 0.8333, 0.0686], ["N", 0.0, 0.0, 0.0686], ["N", 0.1667, 0.3333, 0.0686], ["N", 0.3333, 0.6667, 0.0686], ["N", 0.3333, 0.1667, 0.0686], ["N", 0.5, 0.5, 0.0686], ["N", 0.6667, 0.8333, 0.0686], ["N", 0.5, 0.0, 0.0686], ["N", 0.6667, 0.3333, 0.0686], ["N", 0.8333, 0.6667, 0.0686], ["N", 0.8333, 0.1667, 0.0686], ["Ga", 0.0, 0.5, 0.1101], ["Ga", 0.1667, 0.8333, 0.1101], ["Ga", 0.0, 0.0, 0.1101], ["Ga", 0.1667, 0.3333, 0.1101], ["Ga", 0.3333, 0.6667, 0.1101], ["Ga", 0.3333, 0.1667, 0.1101], ["Ga", 0.5, 0.5, 0.1101], ["Ga", 0.6667, 0.8333, 0.1101], ["Ga", 0.5, 0.0, 0.1101], ["Ga", 0.6667, 0.3333, 0.1101], ["Ga", 0.8333, 0.6667, 0.1101], ["Ga", 0.8333, 0.1667, 0.1101], ["N", 0.1667, 0.6667, 0.1237], ["N", 0.3333, 1.0, 0.1237], ["N", 0.1667, 0.1667, 0.1237], ["N", 0.3333, 0.5, 0.1237], ["N", 0.5, 0.8333, 0.1237], ["N", 0.5, 0.3333, 0.1237], ["N", 0.6667, 0.6667, 0.1237], ["N", 0.8333, 1.0, 0.1237], ["N", 0.6667, 0.1667, 0.1237], ["N", 0.8333, 0.5, 0.1237], ["N", 0.0, 0.8333, 0.1237], ["N", 1.0, 0.3333, 0.1237], ["Ga", 0.1667, 0.6667, 0.1652], ["Ga", 0.3333, 1.0, 0.1652], ["Ga", 0.1667, 0.1667, 0.1652], ["Ga", 0.3333, 0.5, 0.1652], ["Ga", 0.5, 0.8333, 0.1652], ["Ga", 0.5, 0.3333, 0.1652], ["Ga", 0.6667, 0.6667, 0.1652], ["Ga", 0.8333, 1.0, 0.1652], ["Ga", 0.6667, 0.1667, 0.1652], ["Ga", 0.8333, 0.5, 0.1652], ["Ga", 0.0, 0.8333, 0.1652], ["Ga", 1.0, 0.3333, 0.1652], ["N", 0.0, 0.5, 0.1788], ["N", 0.1667, 0.8333, 0.1788], ["N", 0.0, 0.0, 0.1788], ["N", 0.1667, 0.3333, 0.1788], ["N", 0.3333, 0.6667, 0.1788], ["N", 0.3333, 0.1667, 0.1788], ["N", 0.5, 0.5, 0.1788], ["N", 0.6667, 0.8333, 0.1788], ["N", 0.5, 0.0, 0.1788], ["N", 0.6667, 0.3333, 0.1788], ["N", 0.8333, 0.6667, 0.1788], ["N", 0.8333, 0.1667, 0.1788], ["Ga", 0.0, 0.5, 0.2203], ["Ga", 0.1667, 0.8333, 0.2203], ["Ga", 0.0, 0.0, 0.2203], ["Ga", 0.1667, 0.3333, 0.2203], ["Ga", 0.3333, 0.6667, 0.2203], ["Ga", 0.3333, 0.1667, 0.2203], ["Ga", 0.5, 0.5, 0.2203], ["Ga", 0.6667, 0.8333, 0.2203], ["Ga", 0.5, 0.0, 0.2203], ["Ga", 0.6667, 0.3333, 0.2203], ["Ga", 0.8333, 0.6667, 0.2203], ["Ga", 0.8333, 0.1667, 0.2203], ["N", 0.1667, 0.6667, 0.2338], ["N", 0.3333, 1.0, 0.2338], ["N", 0.1667, 0.1667, 0.2338], ["N", 0.3333, 0.5, 0.2338], ["N", 0.5, 0.8333, 0.2338], ["N", 0.5, 0.3333, 0.2338], ["N", 0.6667, 0.6667, 0.2338], ["N", 0.8333, 1.0, 0.2338], ["N", 0.6667, 0.1667, 0.2338], ["N", 0.8333, 0.5, 0.2338], ["N", 0.0, 0.8333, 0.2338], ["N", 1.0, 0.3333, 0.2338], ["H", 0.3333, 1.0, 0.2555], ["H", 0.1667, 0.1667, 0.2555], ["H", 0.3333, 0.5, 0.2555], ["H", 0.5, 0.8333, 0.2555], ["H", 0.6667, 0.6667, 0.2555], ["H", 0.6667, 0.1667, 0.2555], ["H", 0.8333, 0.5, 0.2555], ["H", 0.0, 0.8333, 0.2555], ["H", 1.0, 0.3333, 0.2555], ["O", 0.6575, 0.4754, 0.9206], ["O", 0.2513, 0.2238, 0.7978], ["Si", 0.7287, 0.7918, 0.7349], ["O", 0.8355, 0.8963, 0.6662], ["O", 0.1867, 0.7299, 0.7859], ["O", 0.6152, 0.8032, 0.6345], ["Mg", 0.4926, 0.9836, 0.6979], ["Mg", 0.9648, 0.856, 0.7691], ["Si", 0.8041, 0.1084, 0.8105], ["O", 0.3598, 0.7383, 0.9595], ["N", 0.5098, 0.2229, 0.8363], ["O", 0.6793, 0.6881, 0.707], ["N", 0.3628, 0.2121, 0.7439], ["Si", 0.6465, 0.7928, 0.832], ["Si", 0.3906, 0.516, 0.8613], ["O", 0.971, 0.9533, 0.9621], ["Si", 0.5486, 0.387, 0.6519], ["Mg", 0.8509, 0.5339, 0.9363], ["O", 0.8837, 0.5564, 0.8917], ["Mg", 0.2166, 0.1963, 0.8389], ["N", 0.5602, 0.7696, 0.802], ["N", 0.5123, 0.856, 0.9116], ["Mg", 0.3595, 0.0299, 0.8575], ["O", 0.699, 0.0794, 0.6927], ["N", 0.3737, 0.2712, 0.9264], ["Si", 0.1411, 0.2915, 0.6977], ["N", 0.1529, 0.4737, 0.7942], ["O", 0.0094, 0.7933, 0.8641], ["Si", 0.4807, 0.8194, 0.645], ["O", 0.7552, 0.9787, 0.8378], ["Si", 0.0266, 0.6726, 0.7222], ["O", 0.681, 0.1464, 0.8161], ["N", 0.4804, 0.4837, 0.6351], ["Si", 0.3197, 0.38, 0.6513], ["Si", 0.955, 0.8471, 0.8374], ["O", 0.838, 0.2357, 0.7396], ["Mg", 0.8556, 0.5012, 0.6657], ["O", 0.0902, 0.3419, 0.7255], ["Mg", 0.8227, 0.0602, 0.6678], ["N", 0.5565, 0.0078, 0.9618], ["Si", 0.5324, 0.3655, 0.9411], ["N", 0.5669, 0.1877, 0.7171], ["Si", 0.3046, 0.1227, 0.9066], ["N", 0.0119, 0.4693, 0.6393], ["Mg", 0.2765, 0.83, 0.9302], ["N", 0.5151, 0.7038, 0.8566], ["Si", 0.7016, 0.5473, 0.709], ["N", 0.1746, 0.3344, 0.6318], ["N", 0.9606, 0.217, 0.8281], ["Si", 0.0103, 0.7141, 0.8926], ["Mg", 0.0503, 0.9709, 0.7162], ["O", 0.2794, 0.0113, 0.7839], ["O", 0.3005, 0.8871, 0.8278], ["N", 0.0437, 0.3781, 0.9138], ["O", 0.05, 0.9953, 0.6302], ["O", 0.3172, 0.9836, 0.6874], ["Si", 0.5228, 0.8505, 0.9486], ["N", 0.3529, 0.553, 0.8951], ["Si", 0.5413, 0.2829, 0.7436], ["Mg", 0.6905, 0.5529, 0.8821], ["Mg", 0.8873, 0.481, 0.8401], ["O", 0.1313, 0.7069, 0.692], ["Mg", 0.8675, 0.2542, 0.8928], ["O", 0.6712, 0.151, 0.9144], ["O", 0.7215, 0.4965, 0.8428], ["O", 0.1492, 0.0291, 0.9205], ["Mg", 0.3752, 0.7751, 0.8044], ["O", 0.0088, 0.2466, 0.6757], ["Si", 0.947, 0.8664, 0.6508], ["Si", 0.6376, 0.1912, 0.8462], ["Si", 0.0668, 0.557, 0.7812], ["O", 0.5156, 0.4812, 0.962], ["Mg", 0.1529, 0.5409, 0.8882], ["Mg", 0.501, 0.1061, 0.7919], ["Si", 0.2467, 0.1352, 0.7696], ["O", 0.1871, 0.8089, 0.6405], ["O", 0.925, 0.517, 0.7983], ["N", 0.3807, 0.0177, 0.9064], ["Mg", 0.9262, 0.1119, 0.7499], ["O", 0.5263, 0.4599, 0.8058], ["O", 0.8975, 0.1021, 0.8852], ["Si", 0.5287, 0.0165, 0.8999], ["O", 0.5564, 0.041, 0.8654], ["Mg", 0.6759, 0.6598, 0.9423], ["Si", 0.6152, 0.8929, 0.7755], ["Si", 0.0024, 0.3589, 0.9475], ["Si", 0.0184, 0.3186, 0.6441], ["O", 0.9647, 0.774, 0.9203], ["Mg", 0.1941, 0.6303, 0.6576], ["O", 0.494, 0.9358, 0.7775], ["N", 0.6264, 0.456, 0.737], ["O", 0.7779, 0.2968, 0.862], ["O", 0.8652, 0.9401, 0.7265], ["Si", 0.0552, 0.9058, 0.9418], ["N", 0.6222, 0.2914, 0.9595], ["Si", 0.19, 0.8652, 0.8023], ["N", 0.8421, 0.2202, 0.9601], ["O", 0.1613, 0.1604, 0.7012], ["O", 0.1399, 0.354, 0.9621], ["N", 0.8598, 0.7002, 0.6378], ["Si", 0.1837, 0.8571, 0.6733], ["O", 0.7833, 0.7704, 0.8374], ["O", 0.3817, 0.2707, 0.6624], ["Mg", 0.688, 0.5097, 0.7772], ["O", 0.3458, 0.6788, 0.6308], ["O", 0.6046, 0.2841, 0.7749], ["Si", 0.5595, 0.3979, 0.834], ["N", 0.2547, 0.4044, 0.8405], ["O", 0.622, 0.3209, 0.6325], ["O", 0.6252, 0.796, 0.9616], ["N", 0.0333, 0.5465, 0.7435], ["O", 0.0669, 0.8178, 0.7374], ["O", 0.4914, 0.4432, 0.862], ["O", 0.0545, 0.8858, 0.6777], ["O", 0.0127, 0.0156, 0.8451], ["O", 0.159, 0.8616, 0.9596], ["Si", 0.1052, 0.4011, 0.8275], ["O", 0.6047, 0.8226, 0.7442], ["Si", 0.5127, 0.7127, 0.8934], ["Mg", 0.3337, 0.4289, 0.7966], ["O", 0.4374, 0.8044, 0.6775], ["O", 0.7719, 0.723, 0.761], ["Si", 0.915, 0.0835, 0.8533], ["O", 0.8759, 0.179, 0.6319], ["N", 0.8672, 0.3752, 0.6971], ["O", 0.6457, 0.7009, 0.904], ["O", 0.8185, 0.6458, 0.9638], ["O", 0.5077, 0.9683, 0.6327], ["O", 0.0652, 0.4881, 0.8502], ["Mg", 0.2459, 0.3756, 0.9232], ["Mg", 0.6788, 0.6894, 0.6608], ["N", 0.0297, 0.838, 0.808], ["N", 0.7855, 0.0238, 0.781], ["N", 0.6601, 0.4854, 0.676], ["O", 0.2769, 0.4234, 0.682], ["Mg", 0.3554, 0.1702, 0.7013], ["O", 0.2736, 0.1352, 0.8731], ["O", 0.9925, 0.4973, 0.9605], ["Si", 0.675, 0.1726, 0.9495], ["Si", 0.9632, 0.3873, 0.7259], ["Si", 0.7311, 0.2211, 0.71], ["O", 0.1552, 0.7171, 0.8994], ["O", 0.0834, 0.0587, 0.7582], ["O", 0.8772, 0.6222, 0.7064]]}, "definitions": "The barrier for holes is the channel's valence edge less the insulator's, and that for electrons is the insulator's conduction edge less the channel's. By our own rule, the glass's valence edge passes over one filled level for every 20 anions, which in oxides usually puts it 0.2 to 0.7 eV under the highest, and with nitrogen can put it further. Its conduction edge passes over up to as many empty levels that are spread over fewer than ten atoms.", "run_times": ["r²SCAN and HSE06 on the channel's crystal (4 atoms): 11 s on 16 vCPUs (Intel Xeon).", "melt, quench and vibrations of the glass with PET-MAD, 6 runs (127 atoms): 1,802 to 2,136 s each on 4 vCPUs (AMD EPYC, Intel Xeon).", "r²SCAN relaxation of the glass in the DFT code, 6 runs (127 atoms): 93 to 500 s each on 16 vCPUs (AMD EPYC, Intel Xeon).", "levels of the glass in the DFT code, once with HSE06 and twice with dielectric-dependent PBE0, 6 runs (127 atoms): 211 to 695 s each on 16 vCPUs (AMD EPYC, Intel Xeon).", "melt and quench of the insulator on the channel with PET-MAD, 10 runs (312 atoms): 674 to 1,185 s each on 16 vCPUs (AMD EPYC, Intel Xeon).", "r²SCAN relaxation of the stack in the DFT code, 10 runs (402 atoms): 386 to 932 s each on 16 vCPUs (AMD EPYC, Intel Xeon)."]}